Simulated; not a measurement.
{"formula": "Pu2Cl3F", "space_group": "C2/m", "property": "Bader charges", "method": {"name": "r²SCAN+U (U = 1 eV on Pu), with Bader's analysis of the density", "program": "our DFT code", "known_error": "In our tests on over 100 crystals, our DFT code's and VASP's mean charges of an element differed by 0.01 e in the median, and by about 0.3 e at most, in perchlorates, where our DFT code's match a calculation with all the electrons."}, "notes": ["Sites are numbered by element in the order of the structure's list, and are given only where an element's atoms differ by 0.05 e or more.", "A Bader charge is not an oxidation state: in a salt it's usually smaller, and in an alloy it also counts how the atoms share the space.", "Our own script averages the atoms' charges, and gives any maximum of the density on a bond between two like atoms of a non-metal or metalloid to those atoms.", "Electrons between the atoms, as in an electride, count as an atom's unless the density has a maximum there.", "The values leave out spin–orbit coupling.", "The remaining notes are on the crystal's structure and ground state.", "The ground state's moments on plutonium are the spins alone, without the orbital moments that spin–orbit coupling brings. The real moments on plutonium, and their order, may be quite different, and in many such metals they vanish.", "r²SCAN+U can choose the wrong magnetic order, or give one to a crystal that really has none."], "caution": "The crystal's structure or ground state is in some doubt; see the notes after the results.", "structure": {"cell": {"a": 15.077, "b": 4.186, "c": 10.618, "beta": 112.22}, "sites": [["Pu", "4i", 0.0944, 0, 0.4492], ["Pu", "4i", 0.3584, 0, 0.1803], ["Cl", "4i", 0.1558, 0, 0.0126], ["Cl", "4i", 0.2737, 0, 0.3847], ["Cl", "4i", 0.4402, 0, 0.7527], ["F", "4i", 0.0884, 0, 0.6861]], "relaxed_in": "r²SCAN+U (U = 1 eV on Pu)", "starting_structure": "a calculated one from the Alexandria database"}, "values": {"mean_charges_e": {"Pu": 1.58, "Cl": -0.77, "F": -0.85}, "charges_of_unlike_sites_e": {"Pu1": 1.41, "Pu2": 1.75}, "mean_basin_volumes_Å3": {"Pu": 23.8, "Cl": 30.9, "F": 13.0}}, "ground_state": {"method": "r²SCAN+U", "program": "our DFT code", "energy_above_hull_meV_per_atom": 35, "magnetic_order": "antiferromagnetic", "kind_of_order_is_decided_in_this_method": false}, "notes_on_the_results": {"notes": ["The remaining notes are on the crystal's structure and ground state.", "The lowest calculated mixture of competing phases rests on the fitted energy of Pu, with which that metal's compounds can be off by 1 eV for each of its atoms. Alloys and other metal-rich compounds of Pu are left out in r²SCAN+U, and one of them might lower the mixture.", "The magnetic order is undecided, since the lowest states are too close to rank with confidence.", "The crystal comes out as a metal with its U, which suits insulators: a U favours moments, and an order of charges or orbitals that would open a gap can be missed."]}, "run_times": {"this_property": ["Our DFT code, r²SCAN+U single point with Bader charges (24 atoms, 144 k-points, spin-polarised): 1.8 min on 16 vCPUs (AMD EPYC)."]}}